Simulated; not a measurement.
{"formula": "SrYInCl6", "space_group": "P-31c", "property": "band gap", "method": {"name": "HSE06, without phonons or spin–orbit coupling, but for the values that name the coupling", "program": "dft"}, "values": {"band_gap_eV": 4.42, "gap_type": "indirect", "valence_top_at": "Γ", "conduction_bottom_at": "M", "least_direct_gap_eV": 4.53, "least_direct_gap_at": "Γ", "band_gap_with_spin_orbit_eV": 4.4}, "structure": {"cell": {"a": 7.307, "c": 12.51}, "sites": [["Sr", "2c", "1/3", "2/3", 0.25], ["Y", "2d", "2/3", "1/3", 0.25], ["In", "2b", 0, 0, 0], ["Cl", "12i", 0.0251, 0.3811, 0.6298]], "relaxed_in": "r²SCAN+rVV10", "starting_structure": "a calculated one from the Alexandria database"}, "ground_state": {"method": "r²SCAN+rVV10", "program": "dft", "energy_above_hull_meV_per_atom": 60, "band_gap_eV": 3.75, "magnetic_order": "none"}, "notes_on_the_results": {"notes": ["The gap with spin–orbit coupling is HSE06's, less the 0.02 eV that the coupling takes from the gap in r²SCAN on this structure."], "on_the_method": {"known_error": "In our tests on ten ionic halides to which it gave 4 to 6 eV, HSE06 was 1.1 to 2.6 eV narrower than the measured band gap."}}, "run_times": {"this_property": ["HSE06 single point with band energies (18 atoms, 12 k-points, bands at 3 k-points): 20 s on 16 vCPUs (AMD EPYC).", "r²SCAN single point, 2 runs (18 atoms): 14 s (32 k-points) and 22 s (75 k-points) on 4 vCPUs (Intel Xeon).", "r²SCAN single point with band energies (18 atoms, 32 k-points, bands at 25 k-points): 8 s on 16 vCPUs (AMD EPYC).", "r²SCAN single point with band energies (18 atoms, 32 k-points, bands at 9 k-points): 22 s on 4 vCPUs (Intel Xeon).", "r²SCAN+SOC single point with band energies (18 atoms, 32 k-points, with a search for the band edges over many further k-points): 15 s on 16 vCPUs (AMD EPYC).", "Together these used 15 vCPU-minutes.", "Of these, the runs added for a study of the band edges with spin–orbit coupling (methods run: r²SCAN, r²SCAN+SOC) used 10 vCPU-minutes.", "A calculation may also rest on runs that weren't added for it."]}}